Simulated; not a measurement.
{"formula": "Rb2ReI2Cl4", "space_group": "C2/m", "property": "Bader charges", "method": {"name": "r²SCAN+rVV10, with Bader's analysis of the density", "program": "our DFT code", "known_error": "In our tests on over 100 crystals, our DFT code's and VASP's mean charges of an element differed by 0.01 e in the median, and by about 0.3 e at most, in perchlorates, where our DFT code's match a calculation with all the electrons."}, "notes": ["A Bader charge is not an oxidation state: in a salt it's usually smaller, and in an alloy it also counts how the atoms share the space.", "Our own script averages the atoms' charges, and gives any maximum of the density on a bond between two like atoms of a non-metal or metalloid to those atoms.", "The values leave out spin–orbit coupling.", "The remaining notes are on the crystal's structure and ground state.", "Without a U, the gap in r²SCAN+rVV10 of a compound with moments on an open d shell can be several times too narrow.", "With spin–orbit coupling a gap in r²SCAN+rVV10 is usually too narrow, so it needn't be nearer the real one than the gap without.", "The magnetic orders were compared without spin–orbit coupling, which is strong on Re, and can change which is lowest.", "r²SCAN+rVV10 can choose the wrong magnetic order, or give one to a crystal that really has none."], "values": {"mean_charges_e": {"Rb": 0.87, "Re": 1.56, "I": -0.41, "Cl": -0.62}, "mean_basin_volumes_Å3": {"Rb": 28.6, "Re": 14.6, "I": 44.5, "Cl": 31.2}}, "structure": {"cell": {"a": 12.597, "b": 7.423, "c": 7.539, "beta": 125.71}, "sites": [["Rb", "4i", 0.2526, 0, 0.778], ["Re", "2a", 0, 0, 0], ["I", "4i", 0.2653, 0, 0.303], ["Cl", "8j", 0.0195, 0.2253, 0.7986]], "relaxed_in": "r²SCAN+rVV10", "starting_structure": "a calculated one, made by putting other elements into a structure from the Materials Project or the Crystallography Open Database and relaxing it with the learned potential PET-OMat"}, "ground_state": {"method": "r²SCAN+rVV10", "program": "our DFT code", "energy_above_hull_meV_per_atom": 22, "magnetic_order": "antiferromagnetic"}, "run_times": {"this_property": ["Our DFT code, r²SCAN+rVV10 single point with Bader charges (18 atoms, 64 k-points, spin-polarised): 53 s on 16 vCPUs (Intel Xeon)."]}}